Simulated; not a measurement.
{"formula": "HoFe2B2", "space_group": "I4/mmm", "property": "magnetic moments under pressure", "method": {"name": "r²SCAN, from cells of slightly less and more volume with the shape and atoms relaxed, at 0 K", "program": "our DFT code", "known_error": "In our tests of r²SCAN on three strongly magnetic metals, the net moment's fall with pressure was within 12% of the measured one in two of them, but three times too small in YFe₂, and in 29 crystals whose d ln m/d ln V was 1 or more, another meta-GGA found no magnetic order in half, and typically differed by a factor of two in the rest; none of those tests used our PAW files with 4f in the core."}, "notes": ["The remaining notes are on the crystal's structure and ground state.", "Ho is calculated as trivalent, with its 4f electrons held in the core, so their moment and levels are left out. Its PAW file is pslibrary's, regenerated with an added f projector that was set by agreement with VASP.", "r²SCAN puts the magnetic metals Cr, Fe and Co too low in energy beside many of their compounds, so one that has been made can seem unstable, most of all where that element is among its competing phases.", "r²SCAN can give a metal moments that are too large, or that the real one lacks, and can choose the wrong order."], "values": {"log_moment_slope_with_log_volume": -0.02, "hydrostatic_bulk_modulus_GPa": 129}, "structure": {"cell": {"a": 3.457, "c": 9.667}, "sites": [["Ho", "2a", 0, 0, 0], ["Fe", "4d", 0, 0.5, 0.25], ["B", "4e", 0, 0, 0.3775]], "relaxed_in": "r²SCAN", "starting_structure": "a calculated one from the Materials Project"}, "ground_state": {"method": "r²SCAN", "program": "our DFT code", "energy_above_hull_meV_per_atom": 48, "magnetic_order_without_4f_moments": "ferromagnetic"}, "notes_on_the_results": {"notes": ["With 2% less and more volume (steps of 0.02 in ln V), and the shape and atoms relaxed, in the same magnetic order, the pressure changes by +2.72 and −2.42 GPa, which is a bulk modulus of 129 GPa. Each 1% of volume changes a by 0.13% and c by 0.73%.", "The integral of the spin density's size, which is 0.87 μB per atom, changes by −0.05% when squeezed and by −0.13% when stretched, so d ln m/d ln V is −0.02. The net moment changes by +0.031 and −0.042 μB per formula unit."]}, "run_times": {"this_property": ["Our DFT code, r²SCAN relaxation in a fixed cell, 5 runs (5 atoms, 1,600 k-points, spin-polarised, 3 steps): 9 to 13 s each on 16 vCPUs (AMD EPYC), summing to 57 s."]}}